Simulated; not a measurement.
{"fragment": "CN", "formula": "CN", "covered_by": "CN*, 7 in the cell, or 6.8 a nm²", "face": "Ir(111)", "about": "Part of a network of reactions for the thermal atomic layer deposition of Ir on itself. The slab was cut from the crystal at rev-vdW-DF2's lattice (a = 3.859 Å), and is 11.1 Å thick, with its lowest 67% of atoms held. In rev-vdW-DF2's tests of this slab with Cl, CO and an adatom, a finer k-mesh than the energies' moved an energy of adsorption by up to 0.02 eV (1.0%), a wider cell (where the site was the same) by 0.05 eV (2.3%), and more held layers by 0.06 eV (2.9%), where the percentages are of those energies' mean size.", "method": "Plane-wave PAW DFT in our DFT code. rev-vdW-DF2 made the structures and vibrations, from starts that learned potentials proposed, and r²SCAN+rVV10, optB88-vdW and RPBE are single points on those structures. optB88-vdW is close kin to rev-vdW-DF2, so their agreement shows little. RPBE has no dispersion, so it binds large fragments too weakly, to the slab and to each other. A star marks what is adsorbed. Energies are electronic, with no zero-point energy unless they say so. PET-MAD ran with D3 dispersion. The slab is Ir96, with its lowest 64 atoms held, in a cell of 1.03 nm² by 27.5 Å, with a dipole correction. Its k-mesh is 2×2 shifted for structures and 3×3 shifted for energies, which are extrapolated from a Gaussian smearing of 0.2 eV. Each energy had a search for lower electronic states. rev-vdW-DF2's also tested for a magnet, and the other methods have spin only where it found one. In a bond or a structure the slab's atoms are marked (s) and the layer's (l), and z is from the slab's highest atom under the layer alone. Atoms count as bonded within 1.22 times the sum of their covalent radii plus 0.1 Å, and hollows of different stacking aren't told apart. Wavenumbers are with the slab held still, so by the reduced mass the stretch of a bond to one of its atoms is too low, by up to about half where that atom is much the lighter. The layer is held still too, so the stretch of a heavy atom's bond to one of its light atoms can be several times too low. The layer's copies are spectators, and whatever the equation names is added to them. Every structure has that same count, which stay whole on the slab but are arranged anew, and its energy is taken against the layer alone, as its own search arranged it, which needn't be the lowest way. What is added can squeeze the spectators into the rest of a small cell, which can cost more than on a wide face at this coverage. Only a metal atom that is added, bare or in a complex, may bond to spectators, and not if one of its ligands is their like. Any other bond to one counts as another species, and so as another step. Whether such a layer would form, or last at a process's temperature, isn't tested here.", "the_layer_alone_in_rev-vdW-DF2": {"copies_by_their_bonds": {"C to 2 Ir; N to 1 Ir": 6, "C to 1 Ir": 1}}, "known_errors": ["Against 9 binding energies of H, O and small molecules on Ru, Rh and Ir, derived from measurements, the mean absolute error was 0.33 eV (29% of the mean size) in rev-vdW-DF2, 0.49 (43%) in r²SCAN+rVV10, 0.33 (29%) in optB88-vdW and 0.29 (25%) in RPBE. In rev-vdW-DF2, all of them were too strong. RPBE's error is mostly that of NH₃ and two alkanes, which it binds too weakly or not at all. In rev-vdW-DF2, 7 differences between them of over 0.2 eV (0.61 on average) were 25% off, and 100% had the right sign. So rev-vdW-DF2 missed our pass mark (0.2 eV and 25%, with differences under 50% off and 85% right in sign). Trends between faces are barely tested. No measured case had a halogen, a precursor or a large ligand, or was on Mo or a compound.", "That check is of clean faces. Among spectators only two values were checked, water's binding among O on Ru and CO's barrier to burning among O on Rh (with 0.44 of a layer, against the measured 0.5), and the mean absolute error was 0.18 eV (20% of the mean size) in rev-vdW-DF2, 0.33 (37%) in r²SCAN+rVV10, 0.18 (21%) in optB88-vdW and 0.27 (30%) in RPBE. These are too few for a pass.", "A lower arrangement may exist. A fragment that is no step's reactant has seldom had such a start.", "Of 161 random states and tops on covered faces, a search twice as long from another seed found one lower by over 0.1 eV for 29 (18%), by 1.12 eV at most, and only a higher one for 25. It found one for 1 of the 2 that had none.", "In 14 random cases with no spin in the narrower cells, VASP's r²SCAN+rVV10 gave the saddles' heights over their two ends within 0.008 eV of this program's on average (1.0% of their mean size), and 0.04 eV at worst."], "search": "The learned potential PET-MAD relaxed 72 starts, and then 32 changes to the lowest. Some were set aside, as it bonded to a spectator (20 starts). Another learned potential relaxed the lowest again. DFT relaxed 6 of the proposed structures.", "reaction": "CH4(g) + NH3(g) → CN* + 3.5 H2(g)", "its_energy_eV": {"covered": {"rev-vdW-DF2": 3.28, "r²SCAN+rVV10": 3.59, "optB88-vdW": 3.17, "RPBE": 3.93, "range": "0.76 eV, 22% of their mean size (0.42 eV without RPBE)", "signs": "agree"}, "clean": {"rev-vdW-DF2": 2.4, "r²SCAN+rVV10": 2.53, "optB88-vdW": 2.34, "RPBE": 2.92}}, "rise_from_the_clean_face_eV": {"rev-vdW-DF2": 0.88, "r²SCAN+rVV10": 1.06, "optB88-vdW": 0.82, "RPBE": 1.0, "range": "0.24 eV, 26% of their mean size (0.24 eV without RPBE)", "signs": "agree"}, "in_rev-vdW-DF2": {"bonded": "C to 2 Ir; N to 1 Ir", "bonded_on_the_clean_face": "C to 2 Ir; N to 1 Ir", "bonds_to_the_slab_Å": {"C1–Ir(s)": [1.96, 2.29], "N2–Ir(s)": [2.36]}, "own_bonds_Å": {"C1–N2": 1.2}, "bader_charge_e": -0.38, "bader_charges_e": {"C1": 0.63, "N2": -1.01}, "work_function_eV": {"the_layer_alone": 7.6, "with_it": 8.06}, "wavenumbers_cm-1": "158 169 281 322 467 1870", "to_the_nearest_spectators_Å": ["N2–N(l) 2.88", "N2–C(l) 2.95", "N2–C(l) 3.34"], "structure_Å": "C1 0.00 0.00 1.51; N2 -1.00 -0.04 2.17; Ir(s) -1.63 0.24 -0.09; Ir(s) 1.12 0.23 -0.08; N(l) -2.49 -2.51 2.19; C(l) -1.35 2.82 1.53; C(l) -4.32 0.22 1.95"}, "run_times": ["a search for a fragment's layers with the learned potential PET-MAD (132 atoms): 5,350 s on 16 vCPUs (AMD EPYC).", "anneals by molecular dynamics, and relaxations with a learned potential, and not DFT, 2 runs (110 to 112 atoms): 112 to 115 s each on one shared H100.", "relaxations with a learned potential, and not DFT, 3 runs (110 to 112 atoms): 1 to 2 s each on one shared H100.", "rev-vdW-DF2 relaxation of a slab in our DFT code, 15 runs (110 to 112 atoms): 85 to 530 s each on 16 vCPUs (AMD EPYC, Intel Xeon).", "rev-vdW-DF2 single point on a slab in our DFT code, with a search for lower electronic states, 3 runs (110 to 112 atoms): 212 to 515 s each on 16 vCPUs (AMD EPYC, Intel Xeon).", "a search for a fragment's poses with the learned potential PET-MAD (98 atoms): 152 s on 16 vCPUs (AMD EPYC).", "a search for a fragment's poses among spectators with the learned potential PET-MAD (112 atoms): 492 s on 16 vCPUs (AMD EPYC).", "r²SCAN+rVV10 single point on a slab in our DFT code, with a search for lower electronic states, 2 runs (110 to 112 atoms): 251 to 252 s each on 16 vCPUs (AMD EPYC).", "optB88-vdW single point on a slab in our DFT code, with a search for lower electronic states, 2 runs (110 to 112 atoms): 66 to 102 s each on 16 vCPUs (AMD EPYC).", "RPBE single point on a slab in our DFT code, with a search for lower electronic states, 2 runs (110 to 112 atoms): 54 to 61 s each on 16 vCPUs (AMD EPYC).", "rev-vdW-DF2 force constants of an adsorbate by finite differences in our DFT code (112 atoms): 438 s on 16 vCPUs (AMD EPYC)."]}